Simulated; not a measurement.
{"formula": "GaNb3O9", "space_group": "Pmc2_1", "property": "Seebeck coefficient against doping and temperature", "of": {"carriers": "electrons"}, "method": {"name": "Boltzmann equation at a constant relaxation time, on HSE06's bands with spin–orbit coupling, as our own script fitted them to its levels and r²SCAN's", "program": "The DFT code and BoltzTraP2 26.3.1", "known_error": "In our only tests with gaps over 1 eV in r²SCAN, on three oxides and TiCoSb, whose gaps reach 2.2 eV, it fell short of all 14 measured coefficients, typically by a third. Our checks add no k-points between the lines that a note describes, so a value can occasionally be off by several times what they show, above all where many bands cross near an edge, as in a supercell."}, "notes": ["Each mass is that of one parabolic band with as many electrons and the same conductivity or Seebeck coefficient.", "While one sign of carrier conducts, the coefficient depends on how the relaxation time changes with energy, and not on its length. The second set of values has scattering in proportion to the density of states, which in doped crystals missed measurements by more, nearly always falling short, and sometimes had the wrong sign.", "The highest power factor is sought among the dopings of 10¹⁷ to 10²¹ per cm³ that give the coefficient the carriers' own sign, and leave the Fermi level within 0.5 eV of the gap.", "Doping only moves the Fermi level in the static crystal's bands, which is crude at 10²¹ per cm³. Phonon drag and polarons are left out, and whether the crystal can be so doped or so heated isn't calculated.", "The remaining notes are on the crystal's structure and ground state.", "In a wide-gap oxide of Ti, V, Nb, Ta, Mo or W, the gap in r²SCAN is typically 0 to 15% below the measured edge of absorption, by our tests."], "caution": "Some of these results are doubtful; see the notes after them.", "values": {"net_doping_per_cm3": [1e+18, 1e+19, 1e+20, 1e+21], "seebeck_coefficient_microvolt_per_K": {"300 K": [-614, -416, -225, -79], "600 K": [-704, -506, -310, -129], "900 K": [-746, -547, -350, -157]}, "seebeck_coefficient_with_scattering_by_density_of_states_microvolt_per_K": {"300 K": [-565, -367, -175, -45], "600 K": [-661, -463, -269, -117], "900 K": [-724, -526, -331, -157]}, "seebeck_coefficient_by_axis_microvolt_per_K": {"a": {"300 K": [-584, -386, -190, 6], "600 K": [-635, -436, -237, -25], "900 K": [-662, -464, -264, -53]}, "b": {"300 K": [-621, -423, -232, -89], "600 K": [-715, -517, -321, -138], "900 K": [-755, -556, -359, -164]}, "c": {"300 K": [-630, -432, -236, -48], "600 K": [-681, -482, -283, -78], "900 K": [-708, -509, -310, -108]}}, "conductivity_over_relaxation_time_1e18_per_ohm_m_s": {"300 K": [0.02, 0.2, 2.0, 16], "600 K": [0.017, 0.17, 1.6, 14], "900 K": [0.015, 0.15, 1.5, 13]}, "conductivity_over_relaxation_time_by_axis_1e18_per_ohm_m_s": {"a": {"300 K": [0.011, 0.11, 1.1, 4.3], "600 K": [0.0063, 0.063, 0.59, 2.9], "900 K": [0.0039, 0.038, 0.36, 2.1]}, "b": {"300 K": [0.048, 0.48, 4.7, 41], "600 K": [0.043, 0.43, 4.2, 39], "900 K": [0.039, 0.39, 3.9, 37]}, "c": {"300 K": [0.0018, 0.018, 0.18, 1.5], "600 K": [0.0014, 0.014, 0.14, 1.0], "900 K": [0.0011, 0.011, 0.1, 0.8]}}, "fermi_level_above_the_conduction_band_bottom_eV": {"300 K": [-0.12, -0.06, 0.0, 0.11], "600 K": [-0.3, -0.18, -0.06, 0.09], "900 K": [-0.5, -0.33, -0.14, 0.07]}, "conductivity_mass_in_electron_masses": {"300 K": [1.4, 1.4, 1.4, 1.8], "600 K": [1.7, 1.7, 1.7, 2.0], "900 K": [1.9, 1.9, 1.9, 2.1]}, "seebeck_mass_in_electron_masses": {"300 K": [2.6, 2.6, 2.6, 2.8], "600 K": [2.6, 2.6, 2.6, 2.5], "900 K": [2.3, 2.3, 2.3, 2.2]}, "highest_power_factor_over_relaxation_time_1e10_W_per_m_K2_s": {"300 K": 12, "600 K": 25, "900 K": 33}, "doping_at_that_power_factor_per_cm3": {"300 K": 3e+20, "600 K": 6e+20, "900 K": 8e+20}, "seebeck_coefficient_at_that_power_factor_microvolt_per_K": {"300 K": -144, "600 K": -166, "900 K": -179}, "gap_of_these_bands_eV": 4.05}, "structure": {"cell": {"a": 8.649, "b": 4.851, "c": 7.482}, "sites": [["Ga", "2a", 0, 0.0274, 0], ["Nb", "2b", 0.5, 0.0114, 0.1856], ["Nb", "4c", 0.1914, 0.488, 0.7612], ["O", "2a", 0, 0.2435, 0.3108], ["O", "2a", 0, 0.2571, 0.6676], ["O", "2b", 0.5, 0.1556, 0.9682], ["O", "4c", 0.1582, 0.3023, 0.9905], ["O", "4c", 0.3234, 0.2374, 0.6535], ["O", "4c", 0.3394, 0.2557, 0.3012]], "relaxed_in": "r²SCAN", "starting_structure": "a calculated one from the Open Quantum Materials Database"}, "ground_state": {"method": "r²SCAN", "program": "dft", "energy_above_hull_meV_per_atom": 90, "magnetic_order": "none"}, "notes_on_the_results": {"notes": ["The bands are r²SCAN's, corrected by a fit to HSE06's own levels at 38 k-points. Near the edges the fit misses a point that is left out of it by about 6 meV, on average.", "The bands have a gap of 4.05 eV, against a gap of 3.06 eV in r²SCAN with spin–orbit coupling.", "Within 0.3 eV of their bottom, the conduction bands have minima at Γ (one valley) and at the zone-boundary point k = (0, 0, 0.5) (one valley, 0.04 eV higher). Here k is in the reciprocal axes of the conventional cell. Valleys with a barrier of under 15 meV between them count as one. Where two bands cross, the interpolation can make the crossing look like a valley.", "The sums count the calculated bands' states within 1.2 eV of the band edges, with BoltzTraP2's limit on the Fermi function's argument (fd._FD_XMAX) set to 60. For the second set, our script finds the mean squared velocity at each energy in bins of 0.005 meV, on up to eight randomly shifted k-meshes.", "BoltzTraP2 interpolated the bands from 648 k-points that symmetry leaves distinct, and misses further points near the edges by about 1 meV. The crystal's lattice planes lie up to 8.6 Å apart, so each k-point near a band edge was put on a line of 12 across the zone, at right angles to those planes. As a check, the sums were repeated with lines of half as many, and with a Fourier series that is smoother from one line to the next, each time with other random shifts. That changes the given tables of Seebeck coefficients and conductivities by 4% or less, with a coefficient's size taken as at least 86 μV/K and at most 500.", "The values without an axis are for grains of all orientations side by side. It can conduct under 5% as well along c as it does at best, so the coefficient there is of little use.", "The remaining notes are on the crystal's structure and ground state.", "The crystal's relaxation began in space group P2_1 with 26 atoms in the primitive cell, and ended within 0.03 Å of the higher symmetry of space group Pmc2_1."]}, "run_times": {"this_property": ["r²SCAN+SOC single point with band energies, 8 runs (26 atoms, 36 k-points): from 22 s (bands at 8 k-points) to 2.9 min (bands at 58 k-points) on 16 vCPUs, summing to 11 min.", "Gaussian-process model of a hybrid's correction to the bands, 3 runs: 2 to 4 s each on 4 vCPUs (AMD EPYC), summing to 8 s.", "HSE06+SOC single point with band energies, 5 runs (26 atoms, 18 k-points, bands at 6 k-points, light settings): 86 s to 4.0 min each on 32 vCPUs, summing to 16 min.", "r²SCAN+SOC single point with band energies, 6 runs (26 atoms, 36 k-points): from 88 s (bands at 67 k-points) to 3.8 min (bands at 66 k-points) on 16 vCPUs (Intel Xeon), summing to 14 min.", "BoltzTraP2, band interpolation and Boltzmann transport, 3 runs (26 atoms, 42 bands): from 47 s (648 irreducible k-points) to 56 s (480 irreducible k-points) on 4 vCPUs (AMD EPYC), summing to 2.5 min.", "BoltzTraP2, band interpolation and search for valleys (26 atoms, 42 bands, 254 irreducible k-points): 4 s on 4 vCPUs (AMD EPYC).", "Together these used 15 vCPU-hours."]}}